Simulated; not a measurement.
{"formula": "HfZrB3", "space_group": "Cmcm", "property": "relaxed structure and formation energy", "method": {"name": "r²SCAN", "program": "dft", "known_error": "On alloys and other crystals with few anions or none in our tests, it missed measured formation enthalpies by 0.05 eV per atom and volumes by 1.5% on average. Its competing phases and elements may have used any of our builds. Put on one zero, their energies agreed within 0.13 meV per atom in nine of ten, but about one magnetic run in fifty ended in another state."}, "notes": ["A learned potential took the relaxation's first steps, and DFT finished it. No distortion of lower symmetry was looked for, except any that an order of spins or orbitals brings, so the crystal may be unstable against one.", "The values with spin–orbit coupling rest on a further run, with no atom moved. All the others leave it out.", "The hull is built from a list of measured and predicted phases of these elements, in the same method. Most of those were relaxed by a learned potential and then loosely by DFT, which in a few left the potential's cell as it was.", "In our tests the cohesive energies of 22 transition metals missed by 0.4 eV per atom on average, and a compound carries its elements' errors in proportion.", "The states at the Fermi level are averaged over about 0.1 eV.", "A label such as B1 counts that element's sites, in the structure's order.", "The formation energy is relative to hcp Hf, ω-Zr (lower in r²SCAN than its usual form) and α-rhombohedral B.", "Our list of phases has no other structure of this formula, so none was compared."], "values": {"formation_energy_eV_per_atom": -0.948, "energy_above_hull_meV_per_atom": 16, "cohesive_energy_eV_per_atom": 7.07, "band_gap_eV": 0.0, "states_at_fermi_level_per_eV_per_atom": 0.23, "unenhanced_sommerfeld_coefficient_mJ_per_K2_per_mol_of_atoms": 0.54, "density_g_per_cm3": 8.86, "volume_Å3_per_atom": 11.33, "magnetic_order": "none", "formation_energy_with_spin_orbit_eV_per_atom": -0.949, "band_gap_with_spin_orbit_eV": 0.0, "states_at_fermi_level_with_spin_orbit_per_eV_per_atom": 0.23, "dimensions_of_bonding": 3, "is_polar": false, "nearest_neighbours_Å": {"B–B": 1.84, "Hf–B": 2.51, "Zr–B": 2.54}, "neighbours": {"Hf": "7 B (2 at 2.51, 4 at 2.52 and 1 at 2.75 Å), 8 Hf (4 at 3.05, 2 at 3.19 and 2 at 3.52 Å) and 2 Zr at 3.15 Å", "Zr": "12 B (2 at 2.54, 8 at 2.55 and 2 at 2.57 Å), 2 Hf at 3.15 Å and 6 Zr (2 at 3.18, 2 at 3.19 and 2 at 3.52 Å)", "B1": "2 B at 1.85 Å (118° apart), 5 Hf (4 at 2.52 and 1 at 2.75 Å) and 2 Zr at 2.57 Å", "B2": "3 B (2 at 1.84 and 1 at 1.85 Å) and 6 Zr (2 at 2.54 and 4 at 2.55 Å)", "B3": "3 B at 1.85 Å, 2 Hf at 2.51 Å and 4 Zr at 2.55 Å"}, "lowest_mixture_of_other_formulas": [{"formula": "HfZrB4", "space_group": "P6/mmm", "share_of_atoms": 0.8, "formation_energy_eV_per_atom": -1.068, "structure_is_from": "OQMD"}, {"formula": "HfB2", "space_group": "P6/mmm", "share_of_atoms": 0.1, "formation_energy_eV_per_atom": -1.07, "structure_is_from": "the Materials Project"}, {"formula": "HfZr2", "space_group": "P6/mmm", "share_of_atoms": 0.1, "formation_energy_eV_per_atom": -0.03, "structure_is_from": "OQMD"}], "energy_above_that_mixture_meV_per_atom": 16}, "structure": {"cell": {"a": 3.522, "b": 20.188, "c": 3.187}, "sites": [["Hf", "4c", 0, 0.2027, 0.25], ["Zr", "4c", 0, 0.9318, 0.25], ["B", "4c", 0, 0.3388, 0.25], ["B", "4c", 0, 0.5227, 0.25], ["B", "4c", 0, 0.6142, 0.25]], "relaxed_in": "r²SCAN", "before_relaxation": {"source": "a guess, made by putting other elements into another crystal's structure, and relaxing or resizing it with learned potentials", "space_group": "Cmcm", "cell": {"a": 3.527, "b": 20.181, "c": 3.177}, "sites": [["Hf", "4c", 0, 0.2017, 0.25], ["Zr", "4c", 0, 0.9319, 0.25], ["B", "4c", 0, 0.3392, 0.25], ["B", "4c", 0, 0.5225, 0.25], ["B", "4c", 0, 0.6144, 0.25]]}}, "notes_on_the_results": {"notes": ["The relaxed crystal is itself among the listed phases, one built by analogy with a form of ZrNbB₃.", "No lower state came from starting with parallel or opposed spins."]}, "run_times": {"relaxation_and_ground_state": ["The learned potential PET-MAD, first guess at the structure, which DFT may not use (10 atoms): 14 s on 4 vCPUs (AMD EPYC).", "r²SCAN single point, 10 runs (10 atoms): from 9 s (288 k-points, light settings) to 21 s (288 k-points, spin-polarised, light settings) on 4 vCPUs (AMD EPYC), summing to 2.2 min.", "r²SCAN single point, 4 runs (20 atoms, spin-polarised, light settings): from 10 s (144 k-points) to 18 s (162 k-points) on 16 vCPUs (AMD EPYC), summing to 52 s.", "r²SCAN relaxation (10 atoms, 336 k-points, 6 steps): 10 s on 16 vCPUs (AMD EPYC).", "r²SCAN single point with band energies (10 atoms, 384 k-points, bands at 333 k-points): 10 s on 16 vCPUs (AMD EPYC).", "r²SCAN single point with density of states (10 atoms, 243 k-points, 1,944-point k-mesh for the density of states): 8 s on 16 vCPUs (AMD EPYC).", "r²SCAN+SOC single point with density of states (10 atoms, 243 k-points, 1,944-point k-mesh for the density of states): 26 s on 16 vCPUs (AMD EPYC).", "Together these used 38 vCPU-minutes."]}}